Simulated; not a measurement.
{"formula": "BaSCl", "space_group": "Immm", "property": "effective masses", "method": {"name": "r²SCAN+rVV10 without spin–orbit coupling or phonons, as the bare bands' conductivity masses, averaged over each edge's carriers at 300 K", "program": "The DFT code and BoltzTraP2 26.3.1", "known_error": "In our tests against HSE06 with spin–orbit coupling, r²SCAN's mean masses were 8% off for the electrons of 12 semiconductors and 13% off for the holes of nine, which were mostly too light."}, "notes": ["A carrier's mass is the harmonic mean over directions.", "The distance to the next band is the least at one k-point, among the states within 0.1 eV of the edge.", "Values are capped at 50 mₑ. A heavier mass is only rough, and the interpolation's noise can make it far too light.", "Coordinates of k are in the reciprocal axes of the conventional cell.", "The remaining notes are on the crystal's structure and ground state.", "The gap in r²SCAN+rVV10 is typically 20 to 30% too narrow, by our tests."], "caution": "Some of these results are doubtful; see the notes after them.", "values": {"electron_mass_mₑ": 0.68, "electron_masses_by_direction_mₑ": {"along b": 0.24, "along a": 3.7, "along c": "over 50"}, "electron_density_of_states_mass_mₑ": 2.6, "effective_density_of_conduction_states_at_300_K_per_cm3": 1.1e+20, "conduction_bottom_at": "near k = (0, 0.5, 0)", "distance_to_the_next_conduction_band_eV": 0.29, "hole_mass_mₑ": 2.5, "hole_masses_by_direction_mₑ": {"along b": 1.6, "along a": 1.8, "along c": "over 50"}, "hole_density_of_states_mass_mₑ": 4.9, "effective_density_of_valence_states_at_300_K_per_cm3": 2.7e+20, "valence_top_at": "Γ", "distance_to_the_next_valence_band_eV": 0.01}, "structure": {"cell": {"a": 4.479, "b": 5.74, "c": 14.902}, "sites": [["Ba", "4i", 0, 0, 0.3636], ["S", "4g", 0, 0.3146, 0], ["Cl", "4j", 0.5, 0, 0.2178]], "relaxed_in": "r²SCAN+rVV10", "starting_structure": "a calculated one from the Alexandria database"}, "ground_state": {"method": "r²SCAN+rVV10", "program": "dft", "energy_above_hull_meV_per_atom": 36, "magnetic_order": "none"}, "notes_on_the_results": {"notes": ["Electrons, whose edge lies at a point near k = (0, 0.5, 0): 0.24 mₑ along b, 3.67 along a and 81 along c, with a harmonic mean of 0.68. Their density-of-states mass, with all bands and valleys, is 2.61 mₑ. At the edge's own wavevector, the next band lies 0.39 eV higher. Among the states within 0.1 eV of the edge, that vertical distance falls to about 0.29 eV.", "Holes, whose edge lies at Γ: 1.56 mₑ along b, 1.82 along a and 2000 along c, with a harmonic mean of 2.52. Their density-of-states mass, with all bands and valleys, is 4.89 mₑ. At the edge's own wavevector, the next band lies 0.05 eV lower. Among the states within 0.1 eV of the edge, that vertical distance falls to about 0.01 eV.", "HSE06 puts the conduction bottom at zone-boundary point k = (0, 0, 1), so the electrons' masses may differ from these.", "HSE06 puts the valence top at zone-boundary point k = (0, 0, 1), so the holes' masses may differ from these."]}, "run_times": {"this_property": ["r²SCAN+rVV10 single point with band energies (6 atoms, 48 k-points, bands at 59 k-points): 11 s on 4 vCPUs (Intel Xeon).", "r²SCAN+rVV10 single point with band energies, 5 runs (6 atoms, 48 k-points): from 5 s (bands at 259 k-points) to 9 s (bands at 258 k-points) on 16 vCPUs, summing to 36 s.", "BoltzTraP2, band interpolation and Boltzmann transport (6 atoms, 4 bands, 797 irreducible k-points): 29 s on 4 vCPUs (AMD EPYC).", "Together these used 12 vCPU-minutes."]}}